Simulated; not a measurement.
{"formula": "TlAgSe2", "space_group": "P6/mmm", "property": "relaxed structure and ground state", "method": {"name": "PBE0", "program": "dft", "in_general": "The crystal is relaxed with density functional theory in a plane-wave PAW code, using PBE0, a hybrid functional with a quarter of exact exchange, with spin. DFT starts from a learned potential's guess (PET-MAD or PET-OMat) where that lies near the starting structure, and from the starting structure too where the guess goes far. A few collinear magnetic orders are tried wherever a moment survives, and the relaxation keeps the starting symmetry unless such an order lowers it. All this is at 0 K, for perfectly ordered crystals, without zero-point energy, spin–orbit coupling, a Hubbard U or long-range dispersion forces. Here r²SCAN relaxes each crystal first and searches its magnetic orders. PBE0 then relaxes it again on a coarser k-mesh, and its energy is corrected to the usual mesh by the change that r²SCAN shows between the two. In HSE06, where we tested it, that leaves an error of about 2 meV per atom in an insulator, and up to 20 in a metal. Where both functionals give a crystal no moments and a gap of over 0.15 eV, and r²SCAN shows that the coarser mesh displaces its structure, that is corrected in the same way."}, "caution": "Some of these results are doubtful; see the notes after them.", "values": {"volume_Å3_per_atom": 43.06, "density_g_per_cm3": 4.53, "formation_energy_eV_per_atom": 0.044, "band_gap_eV": 0.0, "magnetic_order": "none"}, "structure": {"cell": {"a": 12.312, "c": 7.872}, "sites": [["Tl", "2e", 0, 0, 0.2136], ["Tl", "4h", "1/3", "2/3", 0.2484], ["Ag", "6j", 0.3316, 0, 0], ["Se", "6l", 0.2286, 0.4572, 0], ["Se", "6m", 0.1149, 0.2298, 0.5]], "relaxed_in": "PBE0", "starting_structure": "a measured one from the Crystallography Open Database", "before_relaxation": {"space_group": "P-31m", "cell": {"a": 9.7, "c": 8.25}, "sites": [["Tl", "2e", 0, 0, 0.242], ["Tl", "4h", "1/3", "2/3", 0.242], ["Ag", "6k", 0.35, 0, 0.242], ["Se", "6i", 0.142, 0.858, 0], ["Se", "6j", 0.142, 0.858, 0.5]]}}, "measured": ["The calculation began from the structure of COD 1509541 (Kristallografiya 10 199 1965)."], "notes_on_the_results": {"notes": ["Relaxed TlAgSe₂: space group P6/mmm, 24 atoms in the primitive cell, 43.06 Å³ per atom, 4.53 g/cm³", "The crystal began in space group P-31m with 24 atoms in the primitive cell, and ended within 0.03 Å of this higher symmetry.", "Neighbours: Tl1 has 6 Se at 3.33 Å and 1 Tl at 3.36 Å. Tl2 has 3 Se at 2.97 Å [TlSe₃ trigonal pyramid]. Ag has 2 Se at 2.44 Å (173° apart). Se1 has 2 Ag at 2.44 Å (113° apart) and 2 Tl at 2.97 Å. Se2 has 2 Se at 2.45 Å (120° apart) and 2 Tl at 3.33 Å.", "The strongest bonds, judged by their lengths, form layers and chains, and the shortest contact between those is Tl–Tl at 3.96 Å. That joins two of one kind of part, and not parts of different kinds.", "Formation energy: 0.044 eV per atom, from hcp Tl (space group P6_3/mmc), fcc Ag (space group Fm-3m) and trigonal Se (space group P3_121).", "Magnetism: no moments. No lower state with moments came from a search in r²SCAN, or from a start with high spins in PBE0.", "PBE0 began from the starting structure, and ran on a coarser k-mesh. Its energy is corrected to the usual mesh by the change that r²SCAN shows between the two, which in a metal leaves it uncertain by 5 to 20 meV per atom.", "r²SCAN had relaxed the crystal to 28.27 Å³ per atom.", "The first relaxation, in r²SCAN, raised the symmetry, so PBE0 was also started from the starting structure. That start ended 89 meV per atom lower. The second one's result is given.", "Band gap (PBE0): none, so it is a metal."], "on_the_method": {"caveats": ["This structure dates from 1965 and is probably wrong: it has flat rings of six Se, and most of its Tl has no bond to Se."]}}, "run_times": {"this_calculation": ["The learned potential PET-MAD, first guess at the structure, which DFT may not use (24 atoms): 13 s on 4 vCPUs (AMD EPYC).", "r²SCAN single point, 6 runs (24 atoms): from 17 s (12 k-points) to 2.4 min (24 k-points, spin-polarised) on 4 vCPUs, summing to 5.5 min.", "r²SCAN single point, 18 runs: from 9 s (24 atoms, 80 k-points, light settings) to 94 s (24 atoms, 80 k-points, spin-polarised, light settings) on 16 vCPUs, summing to 10 min.", "r²SCAN relaxation, 5 runs (24 atoms): from 14 s (36 k-points, 2 steps) to 73 s (80 k-points, spin-polarised, 7 steps) on 16 vCPUs, summing to 4.6 min.", "PBE0 single point, 4 runs (24 atoms, 12 k-points): 3.6 to 6.7 min each on 16 vCPUs, summing to 23 min.", "PBE0 single point, 4 runs (24 atoms, 12 k-points, spin-polarised): 3.5 to 6.8 min each on 32 vCPUs (AMD EPYC), summing to 20 min.", "PBEsol+U single point, 2 runs (24 atoms, 2×2×2 k-mesh, spin-polarised): 20 to 39 s each on 4 vCPUs (Intel Xeon).", "PBE0 relaxation, 3 runs (24 atoms): from 11 min (12 k-points, spin-polarised, 5 steps) to 2.1 h (24 k-points, 20 steps) on 32 vCPUs, summing to 2.9 h.", "PBE0 relaxation, 2 runs (24 atoms, 12 k-points): 14 min (5 steps) and 85 min (23 steps) on 16 vCPUs.", "Together these used 142 vCPU-hours."]}}